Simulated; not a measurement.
{"subject": "A step of wet etching: the Si–Sb bond of SiH₂(OH)–SbH₂, attacked in water by F⁻, with 3 further water molecules", "context": "The cluster is a free molecule that stands for one site of antimony-doped silicon, with no lattice to hold it. The etchant is met in ammonium fluoride and buffered HF. Clusters and etchants are crossed systematically, so this needn't be a workable etch, and one step's rate isn't a film's etch rate.", "cluster_smiles": "O[SiH2:1][SbH2:2]", "etchant_smiles": "[F-:3]", "numbered_atoms": "1 is the centre, 2 leaves it, and 3 or an atom like it attacks. Protons on N, O, S and halogens are free to move, so the names are of the starting forms.", "total_charge": -1, "method": {"search": "A learned potential (OrbMol-v2), with a correction for the solvent that we fitted to DFT, searched at random for the complexes, intermediates and saddles, with protons passing directly or by way of the other molecules. It kept only paths on which the named etchant breaks the named bond, though a water may bind the centre too, and which leave the cluster's other bonds whole. So an attack by another of the molecules, on another bond or on a capping group may be faster. Most of that search ran on a quicker network that we taught to copy the potential, which then refined the lowest. All structures are closed shells, so no path by way of radicals, or of the solid's own electrons and holes, was searched.", "structures_and_vibrations": "B3LYP-D4 in PySCF, in a C-PCM continuum of water with SMD's radii (but at least 2 Å for metals), then converged the lowest candidates, followed each saddle downhill to both its ends by relaxations in short steps, and gave the vibrations, by differences of its forces. Its basis is def2-SVP on H to F, and def2-TZVP on heavier atoms without the main groups' f functions, with diffuse functions on N, chalcogens and halogens. Every structure, vibration and energy here is from DFT or beyond. ", "energies": "Final energies are single points by PySCF, in the def2-TZVPD basis with density fitting, in SMD's continuum of water at 25 °C, with SMD18's radii for Br and I and at least 2 Å for each metal. Elements past Kr have def2's scalar-relativistic core potentials, and there is no other relativity, no spin–orbit coupling and no counterpoise correction. The second continuum is C-PCM, with 1.2 times the van der Waals radii (1.32 Å for H, and at least 2.4 Å for metals) and no surface tensions. The values in a vacuum are on the same structures. There most ions with two or more negative charges don't bind their last electrons, which only the basis holds in. CCSD(T) is a composite estimate of its basis limit in a vacuum, with ωB97M-V's solvation energy added: Hartree–Fock in quadruple zeta, MP2's correlation extrapolated from triple and quadruple zeta (both by PySCF), and Psi4's DLPNO-CCSD(T) less its local MP2 in triple zeta, with its normal cut-offs, but for a tight one on pairs and looser ones on triples. The bases are jun-cc-pV(n+d)Z for H, B to F and Al to Cl, cc-pwCVnZ for the d block, and aug-cc-pwCVnZ less its highest diffuse shell for the heavier p block, with core potentials from Cu on. The d block's outer cores and the heavier p block's d shells are correlated, and other cores are frozen. On 14 small reactions of ours, the local approximation was 0.014 eV (0.6% of their mean size) from canonical CCSD(T) on average, and at most 0.04 eV (3%), and bound every complex a little too weakly.", "charges_and_bond_orders": "Charges, Wiberg's bond orders (both in intrinsic atomic orbitals) and frontier levels are ωB97M-V's in SMD. Atoms are numbered by their lines in that point's own structure, and angles are in degrees.", "free_energies": "A free energy adds to each method's energy the zero-point and thermal terms of a rigid rotor and harmonic oscillator, with Grimme's free-rotor entropy for soft modes, at 1 mol/L. Each state is the lowest arrangement that was found for it, with no symmetry number or entropy of conformers, so values are for one bond. Changes of conformer and of hydrogen bonds, the moves of protons away from an intermediate's centre or within the reactants' and products' complexes, and a metal's uptake of water are all taken to be fast.", "barriers_and_rates": "The barrier is the largest rise in free energy along the path, from the separate reactants, their complex, or any intermediate that is reached before that rise's top. B3LYP-D4, with estimated thermal terms, judges which minima off the path are so reached. But where such a minimum seemed deep enough to raise the barrier, and its way in lay within about 30 kJ/mol of that top, ωB97M-V at 25 °C settles it for all methods. Every method's barrier is along the path that is lowest by ωB97M-V, which needn't be its own lowest. Rates are Eyring's, with no tunnelling or recrossing. The continuum is that of pure water at 25 °C at every temperature, which is a rough stand-in for a hot or concentrated bath, and its own entropy is counted in the energy. Bringing molecules together costs a gas's entropy here, so a barrier from the separate reactants probably grows too fast with temperature, by roughly 15 kJ/mol in 100 K, and these rates give no reliable activation energy."}, "known_errors": "These calculations missed their check against measurements, in every method. On 31 measured rates of molecules in water, ωB97M-V's barriers are 13 kJ/mol (17%) off on average, which is over a hundredfold in rate. It orders 49 of 53 clearly different pairs of molecules' rates rightly, but its differences are about as far off as the measured ones are large. Against 19 etch rates of Si, Ge and their compounds, each taken as one site's barrier, it's 27 kJ/mol (30%) off, and orders only 16 of 21 clear pairs rightly, so it doesn't predict selectivities. Its 22 activation energies are 30 kJ/mol (51%) too low on average. No molecule tested an oxidation, fluoride's attack on Si, or any bond of Si or Ge but Si–O, and nothing tested HfO₂, ZrO₂, a low-k film or any III–V compound but AlN. In our own tests, three new searches in place of the one, with an earlier and less thorough way of following them up, moved 102 barriers by 4 kJ/mol (6%) on average, 13 of them by over 10, and by at most 26. Converging and vibrating the structures again in a triple-zeta basis on every atom moved 21 smaller cases' barriers by 1.2 kJ/mol (1.4%) on average, and by at most 4. The forces leave out the grid's response. Adding it, on a finer grid, moved 34 structures' free energies by 0.3 kJ/mol on average (0.4% of a typical barrier), and by at most 3.", "separate_reactants": {"about": "The zero of every level is the cluster alone at 1 mol/L, and the etchant together with its waters at 1 mol/L, each in the continuum.", "cluster": {"centre": "Si2", "centre's_charge": 0.86, "centre's_neighbours": [{"atoms": "Si2–Sb3", "group": "SbH₂, which leaves", "length_ang": 2.596, "bond_order": 0.99, "charge": 0.19}, {"atoms": "Si2–O1", "group": "OH", "length_ang": 1.67, "bond_order": 0.74, "charge": -0.91, "hydrogen_bonds_accepted": 0, "angle_from_the_leaving_atom": 115}, {"atoms": "Si2–H5", "group": "H", "length_ang": 1.489, "bond_order": 0.9, "charge": -0.18, "angle_from_the_leaving_atom": 109}, {"atoms": "Si2–H6", "group": "H", "length_ang": 1.483, "bond_order": 0.92, "charge": -0.16, "angle_from_the_leaving_atom": 111}], "highest_filled_eV": -8.729, "lowest_empty_eV": 1.001}, "etchant_with_its_waters": {"molecules": "F⁻ + 3 H₂O", "highest_filled_eV": -11.043, "imaginary_modes_counted_as_real_per_cm": ["44i"]}}, "mechanism": "associative: the centre takes a new group, and the bond breaks afterwards", "lowest_path_found": [{"point": "the reactants' complex", "molecules": "SbSiH₅O + F⁻ + 3 H₂O", "free_energy_at_25_C_kJ_per_mol": {"ωB97M-V": 21.5, "PBE0-D3(BJ)": 17.2, "r²SCAN-D4": 15.1, "LC-ωPBE-D3(BJ)": 23.2, "CCSD(T)": 23.9, "ωB97M-V in C-PCM": 21.9}, "energy_without_thermal_terms_by_ωB97M-V_kJ_per_mol": -45.1, "centre": "Si2", "centre's_charge": 0.87, "centre's_neighbours": [{"atoms": "Si2–Sb3", "group": "SbH₂, which leaves", "length_ang": 2.609, "bond_order": 0.96, "charge": 0.15}, {"atoms": "Si2–O1", "group": "OH", "length_ang": 1.649, "bond_order": 0.78, "charge": -0.96, "hydrogen_bonds_accepted": 0, "angle_from_the_leaving_atom": 112}, {"atoms": "Si2–H9", "group": "H", "length_ang": 1.491, "bond_order": 0.88, "charge": -0.19, "angle_from_the_leaving_atom": 111}, {"atoms": "Si2–H10", "group": "H", "length_ang": 1.487, "bond_order": 0.92, "charge": -0.17, "angle_from_the_leaving_atom": 108}], "imaginary_modes_counted_as_real_per_cm": ["21i"]}, {"point": "saddle 1", "what": "Between the two ends of its descents, Si2–F4 forms.", "unstable_mode_per_cm": "55i", "that_mode_mostly_changes": ["Si2–F4"], "free_energy_at_25_C_kJ_per_mol": {"ωB97M-V": 41.6, "PBE0-D3(BJ)": 46.7, "r²SCAN-D4": 41.8, "LC-ωPBE-D3(BJ)": 47.4, "CCSD(T)": 47.8, "ωB97M-V in C-PCM": 36.2}, "energy_without_thermal_terms_by_ωB97M-V_kJ_per_mol": -26.4, "centre": "Si2", "centre's_charge": 0.88, "centre's_neighbours": [{"atoms": "Si2–Sb3", "group": "SbH₂, which leaves", "length_ang": 2.596, "bond_order": 0.96, "charge": 0.15}, {"atoms": "Si2–O1", "group": "OH", "length_ang": 1.716, "bond_order": 0.65, "charge": -0.95, "hydrogen_bonds_accepted": 0, "angle_from_the_leaving_atom": 105}, {"atoms": "Si2–F4", "group": "F", "length_ang": 2.288, "bond_order": 0.18, "charge": -0.68, "hydrogen_bonds_accepted": 2, "angle_from_the_leaving_atom": 77}, {"atoms": "Si2–H9", "group": "H", "length_ang": 1.484, "bond_order": 0.89, "charge": -0.19, "angle_from_the_leaving_atom": 117}, {"atoms": "Si2–H10", "group": "H", "length_ang": 1.478, "bond_order": 0.91, "charge": -0.18, "angle_from_the_leaving_atom": 116}]}, {"point": "intermediate 1", "what": "an adduct", "molecules": "SbSiH₅OF⁻ + 3 H₂O", "free_energy_at_25_C_kJ_per_mol": {"ωB97M-V": 15.0, "PBE0-D3(BJ)": 19.9, "r²SCAN-D4": 15.1, "LC-ωPBE-D3(BJ)": 29.7, "CCSD(T)": 15.2, "ωB97M-V in C-PCM": -3.9}, "energy_without_thermal_terms_by_ωB97M-V_kJ_per_mol": -51.0, "centre": "Si2", "centre's_charge": 1.28, "centre's_neighbours": [{"atoms": "Si2–Sb3", "group": "SbH₂, which leaves", "length_ang": 3.15, "bond_order": 0.41, "charge": -0.4}, {"atoms": "Si2–O1", "group": "OH", "length_ang": 1.658, "bond_order": 0.74, "charge": -0.9, "hydrogen_bonds_accepted": 1, "angle_from_the_leaving_atom": 93}, {"atoms": "Si2–F4", "group": "F", "length_ang": 1.683, "bond_order": 0.5, "charge": -0.65, "hydrogen_bonds_accepted": 0, "angle_from_the_leaving_atom": 172}, {"atoms": "Si2–H9", "group": "H", "length_ang": 1.475, "bond_order": 0.86, "charge": -0.21, "angle_from_the_leaving_atom": 77}, {"atoms": "Si2–H10", "group": "H", "length_ang": 1.475, "bond_order": 0.86, "charge": -0.22, "angle_from_the_leaving_atom": 80}], "imaginary_modes_counted_as_real_per_cm": ["22i"]}, {"point": "saddle 2", "what": "Between the two ends of its descents, Si2–Sb3 breaks.", "unstable_mode_per_cm": "50i", "that_mode_mostly_changes": ["Si2–Sb3"], "free_energy_at_25_C_kJ_per_mol": {"ωB97M-V": 25.2, "PBE0-D3(BJ)": 33.6, "r²SCAN-D4": 27.8, "LC-ωPBE-D3(BJ)": 40.1, "CCSD(T)": 25.7, "ωB97M-V in C-PCM": 7.2}, "energy_without_thermal_terms_by_ωB97M-V_kJ_per_mol": -39.0, "centre": "Si2", "centre's_charge": 1.29, "centre's_neighbours": [{"atoms": "Si2–Sb3", "group": "SbH₂, which leaves", "length_ang": 3.273, "bond_order": 0.34, "charge": -0.48}, {"atoms": "Si2–O1", "group": "OH", "length_ang": 1.644, "bond_order": 0.78, "charge": -0.94, "hydrogen_bonds_accepted": 0, "angle_from_the_leaving_atom": 87}, {"atoms": "Si2–F4", "group": "F", "length_ang": 1.697, "bond_order": 0.49, "charge": -0.62, "hydrogen_bonds_accepted": 1, "angle_from_the_leaving_atom": 175}, {"atoms": "Si2–H9", "group": "H", "length_ang": 1.472, "bond_order": 0.87, "charge": -0.21, "angle_from_the_leaving_atom": 79}, {"atoms": "Si2–H10", "group": "H", "length_ang": 1.47, "bond_order": 0.89, "charge": -0.19, "angle_from_the_leaving_atom": 81}]}, {"point": "intermediate 2", "what": "an intermediate with the bond broken and a new group on the centre", "molecules": "SiH₃OF + SbH₂⁻ + 3 H₂O", "free_energy_at_25_C_kJ_per_mol": {"ωB97M-V": 4.4, "PBE0-D3(BJ)": 13.2, "r²SCAN-D4": 4.6, "LC-ωPBE-D3(BJ)": 21.4, "CCSD(T)": 5.2, "ωB97M-V in C-PCM": -13.9}, "energy_without_thermal_terms_by_ωB97M-V_kJ_per_mol": -63.2, "centre": "Si2", "centre's_charge": 1.44, "centre's_neighbours": [{"atoms": "Si2–Sb3", "group": "SbH₂, which leaves", "length_ang": 4.346, "bond_order": 0, "charge": -0.59}, {"atoms": "Si2–O1", "group": "OH", "length_ang": 1.627, "bond_order": 0.82, "charge": -0.92, "hydrogen_bonds_accepted": 1, "angle_from_the_leaving_atom": 79}, {"atoms": "Si2–F4", "group": "F", "length_ang": 1.628, "bond_order": 0.6, "charge": -0.6, "hydrogen_bonds_accepted": 0, "angle_from_the_leaving_atom": 58}, {"atoms": "Si2–H9", "group": "H", "length_ang": 1.475, "bond_order": 0.88, "charge": -0.2, "angle_from_the_leaving_atom": 75}, {"atoms": "Si2–H10", "group": "H", "length_ang": 1.474, "bond_order": 0.89, "charge": -0.19, "angle_from_the_leaving_atom": 163}]}, {"point": "saddle 3", "what": "Between the two ends of its descents, H8 moves from O1 to Sb3.", "unstable_mode_per_cm": "1245i", "that_mode_mostly_changes": ["O1–H8", "Sb3–H8"], "free_energy_at_25_C_kJ_per_mol": {"ωB97M-V": 23.0, "PBE0-D3(BJ)": 25.3, "r²SCAN-D4": 10.1, "LC-ωPBE-D3(BJ)": 35.6, "CCSD(T)": 21.6, "ωB97M-V in C-PCM": 7.3}, "energy_without_thermal_terms_by_ωB97M-V_kJ_per_mol": -27.5, "centre": "Si2", "centre's_charge": 1.42, "centre's_neighbours": [{"atoms": "Si2–Sb3", "group": "SbH₃, which leaves", "length_ang": 4.335, "bond_order": 0, "charge": -0.23}, {"atoms": "Si2–O1", "group": "O", "length_ang": 1.609, "bond_order": 0.88, "charge": -0.96, "hydrogen_bonds_accepted": 3, "angle_from_the_leaving_atom": 39}, {"atoms": "Si2–F4", "group": "F", "length_ang": 1.639, "bond_order": 0.59, "charge": -0.61, "hydrogen_bonds_accepted": 0, "angle_from_the_leaving_atom": 108}, {"atoms": "Si2–H9", "group": "H", "length_ang": 1.481, "bond_order": 0.87, "charge": -0.22, "angle_from_the_leaving_atom": 76}, {"atoms": "Si2–H10", "group": "H", "length_ang": 1.48, "bond_order": 0.88, "charge": -0.21, "angle_from_the_leaving_atom": 143}], "other_changing_bonds": [{"atoms": "O1–H8", "length_ang": 1.281, "bond_order": 0.35}, {"atoms": "Sb3–H8", "length_ang": 1.98, "bond_order": 0.58}]}, {"point": "the products' complex", "molecules": "SiH₂OF⁻ + SbH₃ + 3 H₂O", "free_energy_at_25_C_kJ_per_mol": {"ωB97M-V": -38.1, "PBE0-D3(BJ)": -22.0, "r²SCAN-D4": -38.0, "LC-ωPBE-D3(BJ)": -24.8, "CCSD(T)": -34.5, "ωB97M-V in C-PCM": -43.1}, "energy_without_thermal_terms_by_ωB97M-V_kJ_per_mol": -91.3, "centre": "Si2", "centre's_charge": 1.4, "centre's_neighbours": [{"atoms": "Si2–Sb3", "group": "SbH₃, which leaves", "length_ang": 4.274, "bond_order": 0, "charge": 0.33}, {"atoms": "Si2–O1", "group": "O", "length_ang": 1.584, "bond_order": 1.01, "charge": -1.09, "hydrogen_bonds_accepted": 2}, {"atoms": "Si2–F4", "group": "F", "length_ang": 1.65, "bond_order": 0.56, "charge": -0.62, "hydrogen_bonds_accepted": 0}, {"atoms": "Si2–H9", "group": "H", "length_ang": 1.489, "bond_order": 0.85, "charge": -0.23}, {"atoms": "Si2–H10", "group": "H", "length_ang": 1.488, "bond_order": 0.84, "charge": -0.24}], "imaginary_modes_counted_as_real_per_cm": ["25i"]}], "barrier": {"at_25_C_kJ_per_mol": {"ωB97M-V": 41.6, "PBE0-D3(BJ)": 46.7, "r²SCAN-D4": 41.8, "LC-ωPBE-D3(BJ)": 47.4, "CCSD(T)": 47.8, "ωB97M-V in C-PCM": 36.2}, "range_over_the_methods_kJ_per_mol": 11.6, "that_range_as_percent_of_ωB97M-V's_barrier": 28, "by_ωB97M-V_it_runs": "from the separate reactants to saddle 1", "its_parts_by_ωB97M-V_kJ_per_mol": {"energy_in_a_vacuum": -92.0, "the_continuum": 65.6, "zero_point_energy": 12.0, "thermal_enthalpy": -2.7, "minus_T_times_entropy": 58.8}, "the_same_rise_by_the_structures'_B3LYP-D4_kJ_per_mol": 53.7}, "rates": [{"celsius": 25, "barrier_by_ωB97M-V_kJ_per_mol": 41.6, "log10_of_the_rate_per_second_with_1_mol_per_L_of_etchant": {"ωB97M-V": 5.5, "PBE0-D3(BJ)": 4.6, "r²SCAN-D4": 5.5, "LC-ωPBE-D3(BJ)": 4.5, "CCSD(T)": 4.4, "ωB97M-V in C-PCM": 6.4}, "log10_of_the_dilute_rate_constant_from_the_separate_reactants_by_ωB97M-V_L_per_mol_s": 5.5}, {"celsius": 80, "barrier_by_ωB97M-V_kJ_per_mol": 52.2, "log10_of_the_rate_per_second_with_1_mol_per_L_of_etchant": {"ωB97M-V": 5.1, "PBE0-D3(BJ)": 4.4, "r²SCAN-D4": 5.1, "LC-ωPBE-D3(BJ)": 4.3, "CCSD(T)": 4.2, "ωB97M-V in C-PCM": 5.9}}], "net_reaction": {"about": "That bond's reaction with the neutral reagent, between separate molecules in the continuum with no explicit water, each at 1 mol/L but for water, which is pure. Against eight measured equilibria, ωB97M-V's net reactions are 28 kJ/mol (109%) too favourable for the four in which HF replaces a borate's OH, and 6 (47%) off on average for the rest. Against the NBS tables (Wagman et al., J. Phys. Chem. Ref. Data 11, Suppl. 2, 1982), ωB97M-V in SMD hydrates a lone HF 14 kJ/mol (43%) too weakly, and a water 4 kJ/mol (16%) too strongly, which by itself makes the side with HF too high.", "smiles": "F + O[SiH2][SbH2] >> O[SiH2]F + [SbH3]", "free_energy_at_25_C_kJ_per_mol": {"ωB97M-V": -119.9, "PBE0-D3(BJ)": -100.8, "r²SCAN-D4": -116.6, "LC-ωPBE-D3(BJ)": -110.1, "CCSD(T)": -115.3, "ωB97M-V in C-PCM": -121.6}, "energy_without_thermal_terms_by_ωB97M-V_kJ_per_mol": -111.7}, "other_saddles_or_held_points": {"about": "These are the structures' own B3LYP-D4 energies, with no thermal terms, above the reactants' complex. None is on the paths above.", "list": [{"between": ["intermediate 2", "an intermediate with the bond broken and a new group on the centre"], "is_a_saddle": true, "energy_kJ_per_mol": 46.2, "changing_bonds_ang": ["O–H 1.44", "O–H 1.06", "O–H 1.24", "O–H 1.19"]}, {"between": ["the products' complex", "an intermediate with the bond broken and a new group on the centre"], "is_a_saddle": true, "energy_kJ_per_mol": 50.4, "changing_bonds_ang": ["Sb–H 2.05", "O–H 1.23"]}]}, "starts_in_the_search": 9689, "series": ["SiH₂(OH) bound to a dopant, in which what changes is the group that leaves", "SiH₂(OH)–SbH₂ with each etchant"], "structures_ang": {"the separate cluster": ["O -0.702 0.194 1.533", "Si -0.836 0.371 -0.122", "Sb 1.322 -0.188 -1.454", "H -0.374 -0.653 1.872", "H -1.944 -0.478 -0.640", "H -1.207 1.795 -0.306", "H 2.279 0.631 -0.284", "H 1.463 -1.673 -0.599"], "the reactants' complex": ["O -0.850 -0.835 2.228", "Si -1.374 -1.845 1.035", "Sb -1.673 -0.608 -1.242", "F 0.975 0.787 1.627", "O -0.225 2.631 0.232", "O 1.571 2.034 -1.874", "O 2.249 -0.276 -0.379", "H -0.104 -0.185 2.007", "H -0.459 -3.013 0.883", "H -2.699 -2.363 1.467", "H -2.563 -1.956 -1.840", "H -0.209 -1.251 -1.870", "H 0.209 1.935 0.800", "H -1.059 2.227 -0.053", "H 1.895 1.204 -1.459", "H 0.909 2.352 -1.222", "H 1.768 0.094 0.413", "H 1.640 -0.932 -0.752"], "saddle 1": ["O 2.754 -1.535 -0.967", "Si 1.502 -0.393 -0.699", "Sb 2.584 1.439 0.788", "F -0.172 1.157 -0.521", "O -3.219 -0.807 0.471", "O -2.093 0.140 -1.940", "O -1.401 0.920 1.753", "H 3.159 -1.906 -0.168", "H 0.427 -1.205 -0.077", "H 1.273 -0.033 -2.114", "H 1.567 1.063 2.120", "H 3.815 0.392 1.396", "H -2.909 -0.570 -0.431", "H -2.627 -0.273 1.047", "H -1.695 -0.542 -2.502", "H -1.327 0.542 -1.441", "H -0.749 0.576 2.382", "H -0.891 1.035 0.902"], "intermediate 1": ["O -0.054 0.510 -1.043", "Si -0.126 2.143 -0.762", "Sb -2.415 1.836 1.380", "F 1.044 2.532 -1.907", "O 2.336 -0.850 -1.039", "O 1.333 -2.526 0.898", "O -1.177 -1.519 0.355", "H -0.575 -0.136 -0.501", "H -1.237 2.915 -1.350", "H 0.570 2.679 0.423", "H -3.567 0.958 0.433", "H -2.100 0.416 2.328", "H 1.524 -0.289 -1.097", "H 3.029 -0.257 -0.713", "H 1.457 -3.445 0.616", "H 1.786 -1.980 0.208", "H -0.326 -1.940 0.630", "H -1.501 -1.045 1.141"], "saddle 2": ["O -1.347 0.170 -0.555", "Si -0.906 1.021 0.779", "Sb 0.516 3.157 -1.253", "F -1.566 -0.021 1.944", "O -0.376 -2.534 1.616", "O 1.707 -1.955 -0.105", "O 0.600 -0.651 -2.236", "H -0.664 -0.041 -1.243", "H 0.496 0.958 1.223", "H -1.717 2.207 1.088", "H -0.950 3.767 -1.949", "H 0.539 4.480 -0.133", "H -0.071 -2.888 2.465", "H -0.853 -1.711 1.842", "H 2.292 -1.333 0.355", "H 0.982 -2.143 0.540", "H 0.272 -1.316 -2.861", "H 1.045 -1.169 -1.517"], "intermediate 2": ["O 1.023 0.876 -1.254", "Si 0.588 2.441 -1.173", "Sb -1.477 0.805 2.283", "F -1.027 2.552 -0.993", "O 1.619 -0.443 0.920", "O 0.747 -2.862 -0.152", "O -1.090 -1.093 -1.259", "H -0.414 -0.407 -1.439", "H 1.177 3.127 -0.007", "H 0.879 3.088 -2.465", "H -2.404 0.058 1.020", "H -1.947 -0.457 3.374", "H 1.303 0.385 -0.411", "H 0.820 -0.162 1.443", "H 0.018 -2.345 -0.575", "H 1.400 -1.362 0.633", "H 0.306 -3.429 0.498", "H -1.521 -0.770 -0.444"], "saddle 3": ["O -0.304 0.945 0.142", "Si -1.154 2.287 -0.116", "Sb -1.656 -2.017 0.024", "F -1.030 2.744 -1.685", "O 2.229 -1.993 0.512", "O 1.403 0.186 2.200", "O 1.724 -0.047 -1.385", "H -0.903 -0.186 0.095", "H -2.605 2.091 0.102", "H -0.632 3.439 0.652", "H -2.183 -1.893 -1.615", "H -3.230 -1.588 0.589", "H 2.070 -1.368 -0.237", "H 1.435 -2.551 0.528", "H 1.755 -0.610 1.749", "H 0.781 0.556 1.533", "H 0.982 0.381 -0.888", "H 1.318 -0.374 -2.202"], "the products' complex": ["O 0.166 -0.473 1.603", "Si 0.678 -1.941 1.300", "Sb -0.525 -0.483 -2.533", "F -0.238 -2.681 0.144", "O 1.518 1.621 0.752", "O -0.865 2.726 -0.222", "O -2.185 0.432 0.784", "H 0.967 -0.202 -1.734", "H 0.569 -2.881 2.450", "H 2.054 -2.002 0.735", "H 0.095 -1.904 -3.279", "H -0.035 0.478 -3.875", "H 1.861 2.068 1.540", "H 1.036 0.807 1.101", "H -2.376 -0.047 -0.037", "H -1.434 1.989 0.093", "H -1.313 0.045 1.100", "H 0.028 2.448 0.080"]}, "run_times": ["search by a learned potential (OrbMol-v2) plus a model of solvation, 2 runs (10 to 18 atoms): 170 to 1,055 s each on 16 vCPUs (AMD EPYC, Intel Xeon).", "convergence of saddles, with the descents to their ends, by B3LYP-D4 in C-PCM water, in PySCF, 10 runs (18 atoms): 184 to 568 s each on 8 vCPUs (AMD EPYC, Intel Xeon).", "relaxation of the lowest candidates by B3LYP-D4 in C-PCM water, in PySCF, 4 runs (18 atoms): 200 to 278 s each on 8 vCPUs (AMD EPYC).", "vibrations by B3LYP-D4 in C-PCM water, in PySCF, 7 runs (18 atoms): 198 to 287 s each on 16 vCPUs (AMD EPYC).", "search by a learned potential (OrbMol-v2) plus a model of solvation, 4 runs (2 to 8 atoms): 11 to 99 s each on 4 vCPUs (AMD EPYC).", "relaxation of the lowest candidates by B3LYP-D4 in C-PCM water, in PySCF, 5 runs (2 to 10 atoms): 12 to 149 s each on 4 vCPUs (AMD EPYC, Intel Xeon).", "vibrations by B3LYP-D4 in C-PCM water, in PySCF, 5 runs (2 to 10 atoms): 7 to 80 s each on 4 vCPUs (AMD EPYC, Intel Xeon).", "def2-TZVPD single points in PySCF, in four functionals in SMD water, and in ωB97M-V also in C-PCM and a vacuum, 12 runs (2 to 18 atoms): 11 to 390 s each on 4 vCPUs (AMD EPYC, Intel Xeon)."]}